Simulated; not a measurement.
{"formula": "BaSnTe2", "space_group": "P2_1/c", "property": "refractive index and optical absorption", "method": {"name": "r²SCAN+rVV10 by independent particles, moved to HSE06's gap, without excitons, local fields, phonons or spin–orbit coupling", "program": "dft", "known_error": "In our tests on 54 crystals with direct gaps over 1.2 eV, it missed the refractive index measured below the gap by 3% on average, while Abbe numbers were about a quarter too high, and absorption near the edge was often only half the measured."}, "notes": ["If p, d or f levels of Te form a band edge, spin–orbit coupling mixes them, which can shrink the spread between polarisations.", "The onsets share the error of HSE06's gap. In our tests on 150 semiconductors to which it gave 1 to 4 eV, HSE06 missed the measured gap by 0.3 eV on average, and was up to about 1 eV too narrow in ionic ones.", "Coordinates of k are in the reciprocal axes of the conventional cell.", "The remaining notes are on the crystal's structure and ground state.", "The gap in r²SCAN+rVV10 is typically 20 to 30% too narrow, by our tests."], "caution": "Some of these results are doubtful; see the notes after them.", "values": {"refractive_index_at_long_wavelengths": 3.08, "electronic_permittivity": 9.52, "refractive_index_at_589_nm": 4.62, "refractive_index_at_589_nm_by_polarisation": {"along b": 3.98, "perpendicular to the bc plane": 4.02, "along c": 5.87}, "birefringence_at_long_wavelengths": 0.206, "birefringence_at_589_nm": 1.889, "abbe_number": null, "onset_of_direct_absorption_at_1_per_μm_eV": 2.0, "onset_above_band_gap_eV": 0.12, "onset_of_direct_absorption_at_10_per_μm_eV": 2.12, "direct_absorption_at_589_nm_per_μm": 6.6, "efficiency_of_an_ideal_solar_cell_0.5_μm_thick_by_direct_absorption_percent": 21.1}, "structure": {"cell": {"a": 6.802, "b": 12.942, "c": 6.847, "beta": 98.03}, "sites": [["Ba", "4e", 0.1082, 0.1045, 0.2879], ["Sn", "4e", 0.4226, 0.635, 0.6654], ["Te", "4e", 0.1495, 0.1306, 0.7961], ["Te", "4e", 0.3848, 0.6432, 0.0988]], "relaxed_in": "r²SCAN+rVV10", "starting_structure": "a guess, made by putting other elements into a known structure and scaling its cell"}, "ground_state": {"method": "r²SCAN+rVV10", "program": "dft", "energy_above_hull_meV_per_atom": 24, "magnetic_order": "none"}, "notes_on_the_results": {"notes": ["Every transition is moved up by 0.25 eV, which makes the least direct gap 1.98 eV, as in HSE06. The band gap in HSE06 is 1.88 eV, and without phonons nothing is absorbed between the two.", "The transition across r²SCAN+rVV10's least direct gap, at a point near k = (0.25, 0.01, 0.41), is allowed: its Kane energy 2|p|²/m is 1.43 eV, as a mean over polarisations.", "Some polarisation reaches 1 per μm at 1.98 eV, and at 2.13 eV all of them do, a spread of 0.14 eV. The first polarisation lies at 21° from c and the last along b, 90° apart.", "Up to 9 eV, the mean ε₂, smoothed by 0.1 eV, has peaks of 12 at 2.6 eV and 13 at 3.5 eV.", "Light of 589 nm lies above the direct gap, so the index there is the real part of a complex one, which we haven't tested and which can change fast with the wavelength. The mean index rises by 0.0905 from 656 to 486 nm, for an Abbe number of 40.4, which doesn't count, since the crystal absorbs at or near those wavelengths.", "The mean indices, the absorption, its onsets and the efficiency are from n and k averaged over the three principal polarisations, whose permittivities are the eigenvalues of the complex tensor. The electronic permittivity is the mean of those eigenvalues in the static limit, and so needn't be the mean index squared. At 589 nm the three polarisations have indices of 3.98, 4.03 and 5.86, and coefficients 4πk/λ of 0.53, 3.0 and 16 per μm. The onsets that are given for single polarisations are for linear ones, which needn't be these. Where the polarisations differ much, a real film or powder can be far from their mean, depending on its grains' size and orientation.", "Sunlight (AM1.5G) offers 17.4 mA/cm² above the band gap of 1.88 eV, of which a film 500 nm thick on a mirror, with no reflection at its front, absorbs 14.5 by direct transitions. With only the radiative loss of a perfect absorber with that gap, a film's efficiency would be 21.1%.", "Spin–orbit coupling, which is left out, narrows the least direct gap by 0.09 eV, and may move the onsets by as much.", "The remaining notes are on the crystal's structure and ground state.", "The crystal's relaxation moved far from the starting structure."]}, "run_times": {"this_property": ["HSE06 single point with band energies (16 atoms, 18 k-points, bands at 13 k-points): 36 s on 32 vCPUs (Intel Xeon).", "r²SCAN+rVV10 single point with independent-particle optics (16 atoms, 32 k-points, 233 bands, k·p interpolation between the k-points): 5.8 min on 4 vCPUs (Intel Xeon).", "r²SCAN+rVV10 single point with independent-particle optics (16 atoms, 32 k-points, 1 k-point for the optics, 54 empty bands): 2.0 min on 4 vCPUs (Intel Xeon).", "Together these used 50 vCPU-minutes."]}}